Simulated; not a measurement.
{"subject": "Segregation of S in place of Si to the coincidence interface of Si-terminated CoSi2(111) with Ti(0001)", "series": ["Guests in place of Si at the coincidence interface of Si-terminated CoSi2(111) with Ti(0001), in which the guest changes", "S in place of Si at the interfaces of CoSi2 (fluorite), in which the other material or the faces that meet changes"], "method": "Plane-wave PAW r²SCAN, at a cutoff of 510 eV, with no spin–orbit coupling, zero-point energy or entropy. The periodic cell has 153 sites and one guest for every 0.86 nm² of the interface, 9.9 Å from its images. Its size is fixed, and its second interface, whose atoms are held, is 15.2 Å away across the CoSi2. The learned potential PET-MAD proposed forms at the interface from 46 starts. r²SCAN relaxed 6 of those forms, mostly the likeliest to be lowest. The perfect crystal, in a cell of 96 sites, was searched likewise. Throughout, the perfect crystal included, the guest replaces one Si atom. It may prefer another sort of site, which isn't compared here. A guest beside a vacancy wasn't tried, and a large one may lie lower there. Nor was it tried on the sites of the Ti or inside that, where it may lie lower. Relaxations ran to 0.015 eV/Å, looser than the program's default, on 4 k-points with a Gaussian smearing of 0.25 eV. Each energy is a single point on 30 k-points, at a smearing of 0.15 eV, with a search for lower electronic states, extrapolated to no smearing. In those the program solves a few k-points and interpolates to the rest, which isn't its default, and the search's trials take a coarser mesh. The other cells' meshes are about as dense. The other methods are such single points on r²SCAN's lowest structures, scaled to their own volume of CoSi2: PBEsol (390 eV, lengths × 0.9993) and RPBE (390 eV, lengths × 1.0144). Neighbours are an element's atoms up to 1.25 times as far as its nearest. A Bader charge is left out where the program warned that the basins are ill-defined. A segregation energy is a form's energy less that of the guest's lowest form in the perfect crystal, so a negative one means that the interface binds it. Whether the guest would dissolve or precipitate isn't tested.", "known_errors": "In our tests on 6 cases at interfaces, twice the area moved the lowest segregation energy by 0.04 eV on average (8% of the mean size, and at most 0.11 eV), and the change in the work of separation by 0.07 eV on average (8% of the mean size, and at most 0.18 eV). Harder searches on other potentials found a form over 0.05 eV lower, in the bulk or at the interface, in none of 20 random cases, and on the faces in 4 of 20. None of those tests had a compound wire or SiO2. ", "lab_check": "Too few measurements could be compared to pass or fail our segregation energies at interfaces. Against the only one, a loosely measured enthalpy at Al's interface with Al₂O₃, r²SCAN bound the guest too weakly, by 57% of the measured size.", "clean_interface": {"method": "r²SCAN", "surface_cells_of_wire_and_partner": [7, 12], "angle_between_their_shortest_lattice_vectors_deg": 10.9, "wire_strain_percent": 0, "partner_principal_strains_percent": [-2.2, -2.2], "wire_thickness_A": 15.2, "partner_thickness_A": 9.3, "wire_atoms_in_a_full_layer": 21, "wire_atoms_added_at_the_interface": 0, "wires_outer_layers": [{"atoms": 21, "spacing_from_the_partners_first_layer_A": 2.54}], "pairs_across_the_interface": {"Co-Ti": {"shortest_A": 2.64, "within_3.43_A": {"pairs_per_nm2": 22.2, "mean_A": 2.83}}, "Si-Ti": {"shortest_A": 2.46, "within_3.25_A": {"pairs_per_nm2": 37.4, "mean_A": 2.69}}}, "a_layer_of_the_wire": "It has 3 planes, over which its values are means. The outermost plane is 1.81 Å from the partner's first layer.", "work_of_separation_J_m2": 4.07, "work_of_parting_one_layer_within_the_wire_J_m2": 3.36, "partner": "Every layer of it has distorted, by 0.51 to 0.93 Å.", "doubts": ["Some of these results are doubtful; see the notes after them."], "found_by": "learned potentials' searches over translations and the number of the wire's formula units, with the lowest forms relaxed in r²SCAN. The orientation and termination were chosen, and the interface was kept sharp.", "notes_on_the_results": {"doubts": ["It has an electronic state 0.18 eV a cell below the one in which it was relaxed."]}}, "doubts": ["Some of these results are doubtful; see the notes after them."], "in_the_perfect_crystal": [{"form": "in place of Si", "r²SCAN": {"site_without_the_guest": {"neighbours": "4 Co at a mean 2.30 Å and 6 Si at a mean 2.66 Å", "Voronoi_volume_A3": 13.5}, "guest_to_neighbours_A": {"Co": [2.2, 2.2, 2.2, 2.2], "Si": [2.74, 2.74, 2.75, 2.75, 2.75, 2.76]}, "guest_Voronoi_volume_A3": 13.4, "largest_move_of_the_host_A": 0.11, "guest_Bader_charge_e": -0.65, "guest_Hirshfeld_moment_muB": 0.0}, "PBEsol": {"guest_Hirshfeld_moment_muB": 0.0}, "RPBE": {"guest_Hirshfeld_moment_muB": 0.0}}], "at_the_interface": [{"form": "in place of Si, on the plane", "such_places_per_nm2": 3.5, "r²SCAN": {"site_without_the_guest": {"neighbours": "3 Co at a mean 2.27 Å, 4 Ti at a mean 2.67 Å and 3 Si at a mean 2.66 Å", "Voronoi_volume_A3": 12.9}, "guest_off_that_site_A": 0.92, "guest_to_neighbours_A": {"Co": [2.26, 2.46], "Ti": [2.3, 2.33, 2.4, 2.41], "Si": [2.85, 3.28, 3.42, 3.44]}, "guest_Voronoi_volume_A3": 13.0, "largest_move_of_the_host_A": 0.5, "guest_Bader_charge_e": -1.34, "guest_Hirshfeld_moment_muB": 0.01, "segregation_energy_eV": -1.77}, "PBEsol": {"guest_Hirshfeld_moment_muB": 0.0}, "RPBE": {"guest_Hirshfeld_moment_muB": 0.0}}, {"form": "in place of Si, 0.9 Å from the plane", "such_places_per_nm2": 3.5, "r²SCAN": {"site_without_the_guest": {"neighbours": "3 Co at a mean 2.27 Å, 4 Ti at a mean 2.69 Å and 3 Si at a mean 2.64 Å", "Voronoi_volume_A3": 13.2}, "guest_off_that_site_A": 0.47, "guest_to_neighbours_A": {"Co": [2.23, 2.41, 2.43], "Ti": [2.4, 2.44, 2.46, 2.48], "Si": [2.9, 2.97, 3.19, 3.5, 3.51, 3.52]}, "guest_Voronoi_volume_A3": 13.0, "largest_move_of_the_host_A": 0.6, "guest_Bader_charge_e": -1.19, "guest_Hirshfeld_moment_muB": 0.02, "segregation_energy_eV": -1.3}}, {"form": "in place of Si, 0.8 Å from the plane (the tightest site)", "such_places_per_nm2": 1.17, "r²SCAN": {"site_without_the_guest": {"neighbours": "3 Co at a mean 2.28 Å, 4 Ti at a mean 2.64 Å and 3 Si at a mean 2.67 Å", "Voronoi_volume_A3": 12.6}, "guest_off_that_site_A": 0.44, "guest_to_neighbours_A": {"Co": [2.29, 2.31, 2.32], "Ti": [2.4, 2.43, 2.43, 2.45], "Si": [3.02, 3.06, 3.07]}, "guest_Voronoi_volume_A3": 12.1, "largest_move_of_the_host_A": 0.61, "guest_Bader_charge_e": -1.25, "guest_Hirshfeld_moment_muB": 0.02, "segregation_energy_eV": -0.5}}, {"form": "in place of Si, 2.4 Å from the plane", "such_places_per_nm2": 3.5, "r²SCAN": {"site_without_the_guest": {"neighbours": "4 Co at a mean 2.30 Å, 6 Si at a mean 2.67 Å and 1 Ti at a mean 2.76 Å", "Voronoi_volume_A3": 12.9}, "guest_to_neighbours_A": {"Co": [2.18, 2.2, 2.22, 2.23], "Ti": [2.67], "Si": [2.7, 2.71, 2.76, 2.83, 2.86, 2.96]}, "guest_Voronoi_volume_A3": 13.1, "largest_move_of_the_host_A": 0.57, "guest_Bader_charge_e": -0.71, "guest_Hirshfeld_moment_muB": 0.0, "segregation_energy_eV": 0.19}}, {"form": "in place of Si, 2.4 Å from the plane (the roomiest site)", "such_places_per_nm2": 3.5, "r²SCAN": {"site_without_the_guest": {"neighbours": "4 Co at a mean 2.34 Å and 6 Si at a mean 2.60 Å", "Voronoi_volume_A3": 13.2}, "guest_to_neighbours_A": {"Co": [2.17, 2.24, 2.28, 2.33], "Si": [2.62, 2.65, 2.72, 2.72, 2.78, 2.84]}, "guest_Voronoi_volume_A3": 13.6, "largest_move_of_the_host_A": 0.6, "guest_Bader_charge_e": -0.67, "guest_Hirshfeld_moment_muB": 0.0, "segregation_energy_eV": 0.34}}], "lowest_form": {"segregation_energy_eV": {"r²SCAN": -1.77, "PBEsol": -1.71, "RPBE": -1.66}, "agreement": "The methods agree on the sign. In r²SCAN, PBEsol and RPBE the interface binds the guest. They span 0.11 eV, or 6% of the largest."}, "cohesion": {"method": "The cell is parted between its two materials by 13 Å of vacuum, with a dipole correction, and relaxed. The change in the work of separation is the guest's energy on the faces less that in its lowest form at the interface (Rice and Wang's measure), so a positive one strengthens it and a negative one embrittles it. This is ideal brittle parting, with no plasticity, and it matters only as far as the guest gathers there. r²SCAN relaxed 2 of the potential's forms on the faces. The two materials stay joined at the cell's second interface.", "lab_check": "This sort missed its lab check, of the sign of a guest's effect on adhesion. With the guest in the lowest form that counted on either face, r²SCAN (in some cases r²SCAN+rVV10) had the right sign in 12 of 13 cases where it lowers a measured adhesion, and in 6 of 11 where it raises one (3 of 11 before we found values on oxides' faces unsound, and stopped counting them). With the guest kept on the wire's face those were 9 of 13 and 9 of 11. Most of the measurements are loose, and a bare face can be far more reactive than a real one.", "doubts": ["Some of these results are doubtful; see the notes after them."], "with_the_guest_on_the_face_of_the_wire": {"form": "in place of Si, 0.2 Å beyond the outermost plane of the face of CoSi2", "r²SCAN": {"site_without_the_guest": {"neighbours": "3 Co at a mean 2.27 Å and 3 Si at a mean 2.59 Å"}, "guest_to_neighbours_A": {"Co": [2.2, 2.2, 2.2], "Si": [2.77, 2.77, 2.77]}, "largest_move_of_the_host_A": 0.12, "guest_Bader_charge_e": -0.59, "guest_Hirshfeld_moment_muB": 0.0, "change_in_work_function_eV": -0.06, "segregation_energy_eV": -2.0}, "PBEsol": {"guest_Hirshfeld_moment_muB": 0.0}, "RPBE": {"guest_Hirshfeld_moment_muB": 0.0}}, "with_the_guest_on_the_face_of_the_other_material": {"form": "1.6 Å beyond the outermost plane of the face of Ti, with one Si site left empty on the other face", "r²SCAN": {"site_without_the_guest": {"neighbours": "3 Co at a mean 2.27 Å and 3 Si at a mean 2.59 Å"}, "guest_to_neighbours_A": {"Ti": [2.38, 2.38, 2.65, 2.69]}, "largest_move_of_the_host_A": 0.43, "guest_Hirshfeld_moment_muB": 0.09, "change_in_work_function_eV": 0.2}, "PBEsol": {"guest_Hirshfeld_moment_muB": 0.02}, "RPBE": {"guest_Hirshfeld_moment_muB": 0.06}}, "notes_on_the_results": {"doubts": ["In r²SCAN, PBEsol and RPBE, on the faces, the cell without the guest is magnetic, and the guest can change its moments.", "The clean CoSi2 parts more easily within itself, so this isn't where the joint would break, and its own atoms may also gain by staying on the other face."]}}, "structure": {"about": "The lowest form at the interface, relaxed in r²SCAN, in Å, from the guest outwards. The interface is normal to z.", "cell": [[9.396, 3.255, 0.0], [-7.517, 6.51, 0.0], [0.0, 0.0, 24.549]], "atoms": "S 0.00 0.00 0.00; Co -1.22 1.31 -1.38; Ti 2.24 -0.53 0.10; Ti -1.86 0.24 1.38; Ti 0.62 2.29 0.36; Ti -0.28 -2.02 1.29; Co 0.59 -1.93 -1.41; Si -1.26 -0.86 -2.41; Ti 0.52 0.51 2.84; Co 2.53 1.29 -1.60; Si -3.15 0.17 -0.91; Si 0.65 2.37 -2.38; Si -1.34 -3.05 -0.87; Si 2.47 -0.87 -2.45; Ti -2.97 2.45 0.53; Si -1.23 3.63 -0.83; Ti 3.43 1.54 1.16; Ti -3.22 -2.06 0.96; Si 2.53 -3.01 -0.77; Co -3.13 -1.95 -1.67; Ti 2.27 -2.79 1.88; Ti -1.56 -1.68 3.42; Si -1.23 1.30 -3.80; Ti -0.86 2.98 2.90; Si 0.61 -1.94 -3.82; Si 2.65 3.33 -0.86; Ti 0.53 -4.33 0.37; Ti 3.04 -0.22 3.15; Si -3.09 2.39 -2.35; Si 4.45 0.26 -0.96; Ti 1.89 2.99 2.95; Ti -2.95 1.47 3.36; Si 0.64 -4.09 -2.35; Si 2.49 1.29 -3.90; Co 0.70 4.52 -1.46; Co -1.25 -0.85 -4.66; Ti 1.35 -2.28 4.16; Ti 4.64 -1.40 1.05; Ti -4.81 0.64 1.07; Co 4.36 -1.95 -1.55; Ti -0.42 -4.14 3.21; Co 0.61 2.39 -4.65; Co -4.97 1.36 -1.50; Co 2.49 -0.88 -4.68; Si -3.14 -1.95 -3.95; Ti -1.36 0.22 5.25; Ti -4.24 -0.83 3.30; Si 0.62 0.22 -5.44; Si -5.01 -0.85 -2.42; Ti 0.46 2.29 5.38; Ti 1.32 -0.36 5.75; Si 0.64 4.54 -3.82; Co -3.12 2.37 -4.61; Ti 4.20 -2.44 3.65; Si 4.37 -1.96 -3.88; Co 0.62 -4.10 -4.61; Si -3.14 0.21 -5.43; Si -1.26 -3.04 -5.42; Ti 3.29 1.76 5.22; Si -5.01 1.31 -3.85; Ti -0.54 -2.60 5.95; Si -1.26 3.46 -5.42; Ti 5.75 -0.24 3.34; Si 2.51 -3.06 -5.42; Ti -5.48 1.56 3.60; Si 6.29 -0.89 -2.39; Ti -3.23 -1.92 5.67; Si 2.48 3.49 -5.41; Co -5.03 -0.86 -4.67; Ti -2.25 3.03 5.81; Si 4.38 0.21 -5.43; Si -1.27 -0.88 -6.96; Ti 4.26 -0.84 5.92; Ti -4.22 0.72 5.98; Si 0.60 2.38 -6.95; Si 2.49 -0.88 -6.97; Ti 7.31 -1.40 1.20; Co 0.61 0.21 -7.73; Ti 2.45 -3.06 6.73; Ti -0.14 0.90 7.76; Co 6.27 -0.89 -4.65; Si -3.15 2.37 -6.94; Si 0.60 -4.13 -6.93; Ti -1.95 -1.06 7.92; Co -3.16 0.20 -7.73; Co -1.28 -3.04 -7.72; Ti 2.18 2.48 7.76; Ti 2.63 -0.13 8.11; Co -1.28 3.45 -7.71; Ti -0.34 3.70 7.76; Si -5.04 -0.88 -6.97; Co 2.48 -3.06 -7.71; Si -1.28 1.29 -8.49; Ti -2.62 1.83 8.11; Si 0.61 -1.96 -8.48; Co 2.48 3.47 -7.71; Co 4.37 0.21 -7.73; Si 2.49 1.30 -8.49; Ti 0.65 -1.94 8.72; Ti 7.14 -1.59 5.20; Ti -7.01 1.14 5.70; Ti -0.18 -4.38 8.11; Ti -4.61 -1.37 7.92; Si -3.15 -1.96 -8.52; Si 6.24 -0.88 -6.96; Si 0.59 4.55 -8.48; Si 4.36 -1.97 -8.48; Ti 4.32 -2.07 8.72; Si -5.04 1.29 -8.48; Si 0.59 0.21 -10.02; Si 0.72 0.22 10.05; Ti 6.38 -0.26 7.92; Ti -5.14 1.32 8.72; Si -3.20 0.11 9.99; Si -3.17 0.19 -10.03; Si -1.38 -3.01 9.99; Si -1.30 -3.05 -10.02; Si -1.29 3.44 -10.01; Si -1.36 3.30 10.05; Co -1.24 -0.84 10.58; Si 2.47 -3.06 -10.01; Si 2.45 -3.06 10.08; Si 2.45 3.45 -10.01; Co 0.57 2.36 10.59; Si 2.34 3.56 10.05; Si 4.41 0.23 9.99; Si 4.35 0.20 -10.03; Co -1.29 1.28 -10.79; Co 0.58 -1.95 -10.78; Co 2.55 -0.92 10.68; Co 2.46 1.29 -10.79; Co -3.27 2.29 10.68; Co 0.54 -4.05 10.68; Co -3.17 -1.97 -10.86; Si -1.32 1.27 11.50; Si -1.29 -0.88 -11.59; Si 0.59 -1.92 11.53; Co 0.58 4.53 -10.79; Co 4.36 -1.98 -10.78; Co -5.16 -0.86 10.58; Si 2.46 1.27 11.50; Si 2.49 -0.88 -11.54; Si 0.58 2.37 -11.59; Co -5.07 1.27 -10.78; Si -3.19 -1.98 11.43; Si -3.19 2.35 -11.54; Si 0.57 -4.13 -11.54; Co 6.22 -0.99 10.58; Si 0.57 4.54 11.50; Si 4.37 -2.03 11.53; Si -5.13 1.26 11.53; Si -5.07 -0.89 -11.59; Si 6.22 -0.90 -11.59"}, "notes_on_the_results": {"doubts": ["In r²SCAN, at the interface, the cell without the guest is magnetic, which may be an artefact."]}, "run_times": ["relaxations with the learned potential PET-MAD, which propose the guest's sites, 3 runs (96 to 153 atoms): 55 to 329 s each on 16 vCPUs (AMD EPYC, Intel Xeon).", "r²SCAN relaxation, 14 runs (96 to 153 atoms): 67 to 2,009 s each on 8 vCPUs (AMD EPYC, Intel Xeon).", "r²SCAN single point, with a search for lower electronic states, in the DFT code, 2 runs (96 atoms): 477 to 478 s each on 8 vCPUs (AMD EPYC).", "PBEsol stresses of the perfect crystal, for its lattice, in the DFT code (3 atoms): 6 s on 16 vCPUs (AMD EPYC).", "PBEsol single point, with a search for lower electronic states, in the DFT code, 2 runs (96 atoms): 164 to 176 s each on 8 vCPUs (AMD EPYC).", "RPBE stresses of the perfect crystal, for its lattice, in the DFT code (3 atoms): 6 s on 16 vCPUs (AMD EPYC).", "RPBE single point, with a search for lower electronic states, in the DFT code, 2 runs (96 atoms): 163 to 199 s each on 8 vCPUs (AMD EPYC).", "r²SCAN single point, with a search for lower electronic states, in the DFT code (153 atoms): 7,226 s on 16 vCPUs (AMD EPYC).", "r²SCAN single point, with a search for lower electronic states, in the DFT code, 7 runs (153 atoms): 61 to 163 s each on one H100.", "PBEsol single point, with a search for lower electronic states, in the DFT code, 3 runs (153 atoms): 23 to 40 s each on one H100.", "PBEsol single point, with a search for lower electronic states, in the DFT code, 2 runs (153 atoms): 17 to 31 s each on one H200.", "RPBE single point, with a search for lower electronic states, in the DFT code, 3 runs (153 atoms): 28 to 54 s each on one H100.", "RPBE single point, with a search for lower electronic states, in the DFT code, 2 runs (153 atoms): 24 to 29 s each on one H200.", "r²SCAN relaxation (153 atoms): 25 s on one H200.", "r²SCAN relaxation, 3 runs (153 atoms): 37 to 55 s each on one H100.", "r²SCAN single point, with a search for lower electronic states, in the DFT code (153 atoms): 63 s on one H200."]}